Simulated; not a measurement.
{"property": "adsorption energy", "adsorbate": "SiH3(NSi2H6)", "adsorbate_name": "trisilylamine", "adsorbate_formula": "H9NSi3", "surface": "bare bixbyite Y₂O₃(111)", "series": ["Adsorption of the monoaminosilanes on bare bixbyite Y₂O₃(111), changing the amino group", "Adsorption of SiH3(NSi2H6) on bare oxides, changing the oxide", "Adsorption of SiH3(NSi2H6) on bixbyite Y₂O₃(111), changing how the surface is ended"], "definition": "The energy of the slab with one adsorbate, less those of the relaxed clean slab and the free adsorbate, so that a negative one means binding. It has no zero-point, thermal or spin–orbit term.", "method": "Plane-wave PAW DFT in our DFT code, with a dipole correction and Gaussian smearing of 0.01 eV, extrapolated to none. r²SCAN+rVV10 relaxed the slabs at a cutoff of 570 eV with the Γ point. rev-vdW-DF2, RPBE-D3, HSE06-D3 and ωB97M-V are self-consistent single points on those structures, at 510 eV (570 for ωB97M-V). D3 is the dftd3 library's, with zero damping for RPBE and Becke–Johnson damping for HSE06. VASP 6.6.1 repeated the main single points at 600 eV, from two starts of the spins and with a free moment. The free adsorbate is in a box, at Γ, relaxed from a conformer that the learned potential OrbMol chose. Our DFT code's cutoffs are the middle of a smooth edge, and its single points have its search for lower electronic states. The slab's runs have no spin, and that with the adsorbate was tested for a magnetic state.", "slab": "The slab was cut from the bulk crystal, with 3 trilayers, of which the lowest is held. Its back is bare and relaxed. Its cell has 72 O and 48 Y, and one adsorbate on one side, which is 0.52 per nm².", "search": "The learned potential PET-MAD with D3 and another learned potential proposed poses from 240 starts and 48 further moves. DFT took a few steps in 12 trials, and went on to relax 6. The search was for the whole molecule, and didn't look for its reactions, whose products may lie much lower. Whichever whole structure was lowest was relaxed further, with a tolerance of 0.005 eV/Å, and 1 that then reacted was dropped, with any similar ones. Starts were put in contact, so a barrier may lie between the gas and a structure here.", "known_errors": "Against 25 measured energies of small molecules on bare MgO, TiO₂ and ZnO, r²SCAN+rVV10 passed our check. It missed them by 0.12 eV on average (20% of their mean), always binding too strongly, and changes between like cases by 0.08 eV (23%). The other methods' errors in the energies were 9% in rev-vdW-DF2, 17% in RPBE-D3, 24% in HSE06-D3 and 19% in ωB97M-V. None of those adsorbates had Si, so this case counts as unchecked. In 76 adsorptions of molecules on silicon and, less often, its oxide and nitride, mostly weak ones, the mean differences from our values corrected to CCSD(T) were 8% (0.05 eV) for r²SCAN+rVV10, 10% for rev-vdW-DF2, 12% for ωB97M-V, 15% for RPBE-D3 and 17% for HSE06-D3. In 70 random cases, two searches that were at least as thorough as this one differed by over 0.05 eV in five (by up to 1.2 eV, or about 50%), and in a sixth only one of them found a minimum with the molecule whole. So a lower structure is missed in a few per cent or more. In 25 cases, 1.3 to 2 times the area moved the energy by 0.02 eV on average (1%), and 0.19 at most. In 27 cases on nine crystalline faces, a slab half as thick again moved it by 0.01 eV on average (1%) and 0.08 at most, but on rutile TiO₂(110) the thickness moved it by up to 0.3 eV (12%).", "adsorption_energy_eV": {"r²SCAN+rVV10": -2.07, "rev-vdW-DF2": -1.69, "RPBE-D3": -1.62, "HSE06-D3": -2.44, "ωB97M-V": -2.04, "r²SCAN+rVV10 in VASP": -2.05}, "agreement": "The 5 functionals agree on the sign. They span 0.82 eV, or 40% of r²SCAN+rVV10's value.", "lower_product_from_another_start": {"about": "So in r²SCAN+rVV10 the whole adsorbate is at best metastable. The barrier to this wasn't calculated and may be high, and other products may lie lower.", "binding": "It is split into H6NSi2 (bonded to the surface's Y) and SiH3 (bonded to the surface's O). Within the adsorbate 1 Si–N bond opened.", "energy_from_the_same_zero_eV": {"r²SCAN+rVV10": -2.72, "rev-vdW-DF2": -2.38, "RPBE-D3": -2.27, "HSE06-D3": -3.03, "ωB97M-V": -2.87}}, "log10_of_the_desorption_rate_per_s": {"about": "Only an estimate, which takes the binding energy for the barrier. Its prefactor of 1e16 per second is assumed, and could be off by two or three powers of ten. Each 0.1 eV of error in the energy is about another, and r²SCAN+rVV10 mostly binds too strongly, so the true rate is probably higher, and may lie outside the range. A reaction may come first.", "150 °C": {"r²SCAN+rVV10": -9, "range_over_the_functionals": [-13, -3]}, "300 °C": {"r²SCAN+rVV10": -2, "range_over_the_functionals": [-5, 2]}}, "in_r²SCAN+rVV10": {"geometry": {"about": "A bond here is a distance within 0.4 Å of the sum of two covalent radii, or 0.3 Å with H.", "binding": "1 of its Si is bonded to 1 O of the surface; its N is bonded to 1 Y of the surface; 1 of its H is bonded to 1 Y of the surface.", "bonds_to_the_surface": {"adsorbate Si (which had bonds to 3 H and 1 N) to surface O (which had bonds to 3 Y)": {"ang": [1.66], "bond_index_ICOBI": [0.72]}, "adsorbate N (which had bonds to 3 Si) to surface Y (which had bonds to 5 O)": {"ang": [2.7], "bond_index_ICOBI": [0.19]}, "adsorbate H (which had bonds to 1 Si) to surface Y (which had bonds to 5 O)": {"ang": [2.44], "bond_index_ICOBI": [0.13]}}, "height_of_its_lowest_Si_over_the_outermost_O_ang": 1.36, "its_most_changed_bonds_free_and_adsorbed_ang": {"Si–H": [[1.485, 1.715], [1.484, 1.59], [1.484, 1.531], [1.484, 1.524]], "Si–N": [[1.733, 1.789], [1.733, 1.778], [1.733, 1.719]]}, "angles_free_and_adsorbed_deg": {"at its bonded N": [[120.0, 120.0, 120.0], [100.3, 121.4, 131.8]]}, "largest_move_in_the_slab_but_for_H_ang": {"O": 0.27}, "shortest_distance_to_its_periodic_images_ang": 9.76}, "parts_of_the_energy_eV": {"straining_the_slab": 0.84, "straining_the_adsorbate": 3.09, "joining_the_two_in_those_shapes": -6.0}, "rVV10's_term_within_the_whole_eV": -0.5, "bader_charges_e": {"net_on_the_adsorbate's_atoms": -0.02, "at_its_closest_bonds_before_and_after": {"adsorbate Si (which had bonds to 3 H and 1 N)": [2.91, 3.02], "surface O (which had bonds to 3 Y)": [-1.46, -1.61], "adsorbate N (which had bonds to 3 Si)": [-2.41, -2.38], "adsorbate H (which had bonds to 1 Si)": [-0.7, -0.75]}}, "dipole_of_the_free_adsorbate_debye": 0.01, "shift_of_the_vacuum_level_on_adsorption_eV": 0.28, "other_relaxed_structures": [{"binding": "1 of its Si is bonded to 1 O of the surface; its N is bonded to 1 Y of the surface; 2 of its H are each bonded to 1 Y of the surface.", "closest_bonds": ["adsorbate Si (which had bonds to 3 H and 1 N) to surface O (which had bonds to 3 Y), 1.67 Å", "adsorbate N (which had bonds to 3 Si) to surface Y (which had bonds to 5 O), 2.53 Å"], "energy_from_the_same_zero_eV": -2.01}, {"binding": "1 of its Si is bonded to 1 O of the surface; 2 of its H are each bonded to 1 Y of the surface.", "closest_bonds": ["adsorbate Si (which had bonds to 3 H and 1 N) to surface O (which had bonds to 3 Y), 1.69 Å", "adsorbate H (which had bonds to 1 Si) to surface Y (which had bonds to 5 O), 2.37 Å"], "energy_from_the_same_zero_eV": -1.93}], "structure": {"about": "In Å, from the slab's nearest atom, with z along the outward normal.", "cell_ang": [[14.966, 0.0, 0.0], [-7.483, 12.961, 0.0], [0.0, 0.0, 29.0]], "adsorbate": ["Si 2.94 0.55 2.02", "H 4.06 1.59 2.13", "H 3.58 -0.22 0.87", "H 3.04 -0.12 3.34", "Si 0.24 0.57 1.54", "N 1.65 1.68 1.57", "Si 1.77 3.36 1.90", "H 1.55 -0.52 1.73", "H -0.33 -0.03 2.77", "H -0.87 1.70 1.40", "H 0.58 4.09 1.36", "H 1.87 3.71 3.33", "H 2.95 3.96 1.22"], "nearest_atoms_of_the_slab": ["O 0.00 0.00 0.00", "Y -1.78 1.31 -0.82", "Y 0.19 4.92 -1.04", "Y 3.90 -2.27 -0.65", "Y 4.22 4.39 -1.05", "Y 1.82 1.19 -1.08", "O 2.33 -0.89 -1.60", "O 0.10 2.65 -1.24", "O 2.35 5.61 -1.22", "O 5.42 -0.78 -1.47", "O 2.04 -3.10 0.17", "O 3.72 2.18 -1.25", "Y 5.86 1.36 -0.81", "Y 0.44 -2.12 -0.89", "O 0.07 6.97 -0.29", "O 6.05 3.45 -0.30", "O -3.53 0.07 -0.28", "O 5.85 -3.21 -0.11"]}}, "orbital_levels_from_the_vacuum_eV": {"about": "A thin slab's edges differ from a thick crystal's, and may be those of either face. An empty level within 1.2 eV of the vacuum is left out.", "r²SCAN+rVV10": {"clean_slab_over_the_whole_zone": {"highest_filled": -5.7, "lowest_empty": -2.19}, "free_adsorbate": {"highest_filled": -6.68}, "with_the_adsorbate_on_the_mesh": {"highest_filled": -5.99, "lowest_empty": -2.41, "shares_of_those_on_the_adsorbate": [0.0, 0.02]}}, "HSE06": {"clean_slab_over_the_whole_zone": {"highest_filled": -6.37, "lowest_empty": -1.99}, "free_adsorbate": {"highest_filled": -7.3}, "with_the_adsorbate_on_the_mesh": {"highest_filled": -6.65, "lowest_empty": -2.21, "shares_of_those_on_the_adsorbate": [0.0, 0.01]}}}, "runs_below": "They are those on the slab with its adsorbate, and any that ran out of memory. The references' had like inputs, and are left out with their warnings. The first steps were stopped after six on purpose, which our DFT code can call a failure.", "run_times": ["relaxations with a learned potential, and not DFT (133 atoms): 32 s on one shared H100.", "search for poses with the learned potential PET-MAD-S 1.6.0 and D3 (133 atoms): 1,332 s on 16 vCPUs (AMD EPYC).", "r²SCAN+rVV10 first steps from several poses in our DFT code, 4 runs (133 atoms): 430 to 1,490 s each on 8 vCPUs (AMD EPYC, Intel Xeon).", "r²SCAN+rVV10 relaxation in our DFT code, 7 runs (133 atoms): 108 to 804 s each on 8 vCPUs (AMD EPYC, AMD EPYC 9755, Intel Xeon).", "r²SCAN+rVV10 single point in our DFT code, 5 runs (133 atoms): 185 to 535 s each on 16 vCPUs (AMD EPYC, AMD EPYC 9755, Intel Xeon).", "rev-vdW-DF2 and RPBE single points in our DFT code, 2 runs (133 atoms): 61 to 102 s each on 8 vCPUs (AMD EPYC, AMD EPYC 9755).", "HSE06 single point in our DFT code, 2 runs (133 atoms): 721 to 1,379 s each on 8 vCPUs (AMD EPYC, AMD EPYC 9755).", "run in our DFT code that needed more memory, 2 runs: 355 to 636 s each on 8 vCPUs (AMD EPYC 9755, Intel Xeon).", "ωB97M-V single point in our DFT code, 2 runs (133 atoms): 1,850 to 2,485 s each on 16 vCPUs (AMD EPYC 9755, Intel Xeon)."]}